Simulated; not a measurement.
{"formula": "Bi4CuTe7", "space_group": "P-3m1", "property": "plasma frequency and Fermi velocity", "method": {"name": "r²SCAN+rVV10", "program": "The DFT code and BoltzTraP2 26.3.1", "known_error": "In our tests on 28 metals, its plasma frequencies missed the measured ones by 13% in the median and were mostly too high, most of all in the magnets Fe and FeSn, at 1.7 and 2.6 times the measured."}, "notes": ["BoltzTraP2 interpolated the bands from 1117 irreducible k-points. The sums over the Fermi surface are at 300 K, without spin–orbit coupling. The plasma frequency is Drude's, unscreened. All electrons are taken to have one mean free path λ, which isn't calculated. Correlations that make electrons heavier are left out."], "values": {"plasma_frequency_eV": 1.6, "rms_fermi_velocity_1e5_m_per_s": 2.4, "resistivity_times_mean_free_path_1e-16_ohm_m2": 51.3, "lowest_plasma_frequency_eV": 0.94, "highest_plasma_frequency_eV": 1.84, "resistivity_times_mean_free_path_along_best_axis_1e-16_ohm_m2": 40.1, "resistivity_times_mean_free_path_along_worst_axis_1e-16_ohm_m2": 117}, "structure": {"cell": {"a": 4.301, "c": 24.067}, "sites": [["Bi", "2d", "1/3", "2/3", 0.1424], ["Bi", "2d", "1/3", "2/3", 0.4134], ["Cu", "1a", 0, 0, 0], ["Te", "1b", 0, 0, 0.5], ["Te", "2c", 0, 0, 0.2162], ["Te", "2d", "1/3", "2/3", 0.6597], ["Te", "2d", "1/3", "2/3", 0.9424]], "relaxed_in": "r²SCAN+rVV10", "starting_structure": "a calculated one from the Alexandria database"}, "ground_state": {"method": "r²SCAN+rVV10", "program": "dft", "energy_above_hull_meV_per_atom": 57, "magnetic_order": "none"}, "notes_on_the_results": {"notes": ["The plasma frequency is 1.84 eV in the ab plane and 0.94 along c, with a root mean square of 1.60. On their own k-mesh, these sums have 0.55 states per eV and atom at the Fermi level.", "The resistivity times λ is 40.1 × 10⁻¹⁶ Ω m² in the ab plane and 117 along c, with a harmonic mean of 51.3.", "The remaining notes are on the crystal's structure and ground state.", "The ground state's Fermi level lies about 0.2 eV below a gap of about 0.7 eV, with 1 hole between them for every 12 atoms."]}, "run_times": {"this_property": ["r²SCAN+rVV10 single point with band energies, 9 runs (12 atoms, 144 k-points): from 10 s (bands at 32 k-points) to 80 s (bands at 1,117 k-points) on 16 vCPUs (Intel Xeon), summing to 7.3 min.", "BoltzTraP2, band interpolation and Boltzmann transport, 5 runs (12 atoms): from 2 s (4 bands, 32 irreducible k-points) to 7 s (5 bands, 1,117 irreducible k-points) on 4 vCPUs (Intel Xeon), summing to 16 s.", "Together these used 2.0 vCPU-hours."]}}